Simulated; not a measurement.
{"material": "amorphous SiO₂/largely crystalline HfO₂ with an oxide layer of Dy, at 3.6×10¹⁴ cations/cm²", "family": "thinner and thicker dipole layers between amorphous silica and largely crystalline hafnia", "design": {"dopant": "Dy", "codopant": null, "share": 50, "cations": 4}, "added_cations_1e14_per_cm2": {"Dy": 3.63}, "method": "Learned potentials made this structure. NEP89 quenched the two films, and PET-MAD relaxed them, and then, with every mass set to 25 u, melted the middle of the stack at 5000 K, held it at 3200 K for 4.5 ps, cooled it to 1400 K in 9 ps and then to 100 K, and relaxed it. r²SCAN in our DFT code at 500 eV (PAW, Γ point, dipole correction) then relaxed it for up to 12 steps, towards 0.12 eV/Å. Atoms tagged 0 stayed where the potentials put them, and those tagged 2 moved as one body. The undoped stacks' and crystalline oxides' values were calculated beforehand in our DFT code, with the same PAW files. A threshold shift is the vacuum step of a blank, which is the same stack with a layer of HfO₂, less this stack's. The learned potential is poor for open 4f shells, so it melted Y in place of Dy, and only the DFT relaxation tells the two apart. There Dy is trivalent, with its 4f electrons held in the core, so their levels are left out of the gap. The blank's layer has as many cations as this one. What HSE06 adds to the blank is taken from a blank with eight. No cell was tested for whether bonds still join the silica to the hafnia.", "check_against_measurements": "At this dose the method failed its check. With La, Al and Y, mean shifts from the blank were 0.165 V off, where predicting no shift gives 0.166, though the three came out in the measured order. From the stack with no layer, which wasn't the check's zero, they were 0.05 V off. The measured values were interpolated or scaled from other doses, and the other elements and quantities are unchecked at this one. Measured with Dy alone, in other stacks: about −0.25 V from a 1 nm cap, of which an unknown share reached the interface (Van Elshocht et al., Journal of Vacuum Science and Technology B 27, 209, 2009).", "limits": "There is no silicon channel, gate metal or fixed charge, and the layer was put at the interface by hand. The potentials have no explicit long-range electrostatics. PET-MAD's energies favour large dipoles more than r²SCAN's do, so it probably exaggerates differences between layers. The slab's free faces can set its gap. The melt's height is fixed by an assumed volume for each oxide, which the added thickness mostly repeats.", "note": "This is one small glass. Its step scatters from glass to glass by 0.6 to 1.2 V, depending on the layer, so only the mean of many is a prediction. A state's shares are as our DFT code divides it among the atoms, and another division would give other shares.", "caution": "Some of these results are doubtful; see the notes after them.", "zero_of_the_shifts": "The blank only adds HfO₂ to HfO₂, which should shift nothing, yet its vacuum step lies 0.21 ± 0.05 V from that of the stack with no layer, for an unknown cause. So the zero of these shifts is unsure by about that much, and those from the blank were mostly more negative than the measured ones. This layer's mean shift is negative from the blank and positive from the stack with no layer, so the calculation doesn't show which way it moves a threshold.", "threshold_shift_of_all_cells_V": {"mean": -0.096, "standard_error": 0.072, "cells": 127, "mean_from_the_stack_with_no_layer": 0.116}, "r2SCAN": {"vacuum_step_hafnia_less_silica_eV": -1.617, "slab_gap_eV": 4.065, "highest_filled_state_shares": {"O": 0.95, "Si": 0.03, "Hf": 0.0, "Dy": 0.02}, "lowest_empty_state_shares": {"O": 0.39, "Si": 0.0, "Hf": 0.6, "Dy": 0.0}, "threshold_shift_V": -0.054, "largest_force_left_eV_per_angstrom": 0.093, "dopants": {"Dy": {"effective_coordination_number": 5.61, "oxygen_bond_angstrom": 2.27, "share_of_its_oxygens_on_Si": 0.63, "share_of_its_oxygens_on_Hf": 0.58}}, "Si_O_Si_bridges": 40, "oxygens_on_one_Si": 15, "O_O_bonds": 0}, "structure_from_the_learned_potentials": {"cell_angstrom": [10.5, 10.5, 28.0], "elements": "O Si O O O O O O O O O O O Si Si Si O O Si Si O O O O Si Si O Si Si O Si O Si O O O O Si O Si Si O O O Si O O O O O Si O O O O O O O Si O Si O Si O O Si Si Si Si O O O Hf O O Hf Hf O O O O O O O O O O O O Hf O O O Hf O Hf O O O O O O Hf O Hf O O Hf Hf Hf O O Hf O O O Hf Hf O O O O Hf O Hf Hf O Hf O Hf O Hf O O Hf Hf O O O Hf O O O Hf O O O Dy O Dy O O Dy Dy", "tags": "0110011100010000110011011111000110010011100000101001011000011110001100111112112222211121222111121121222111221121222211221121212211222112221112121111111111", "positions_angstrom": [[9.02, 7.674, 6.105], [8.917, 9.364, 12.011], [3.716, 7.688, 10.325], [6.569, 7.898, 8.715], [5.704, 0.952, 7.757], [4.307, 6.566, 12.654], [6.683, 10.162, 9.928], [2.499, 1.328, 10.184], [7.184, 9.766, 6.167], [5.627, 4.313, 5.539], [6.888, 3.154, 7.424], [10.367, 0.583, 16.037], [9.786, 10.264, 6.065], [10.114, 6.482, 6.443], [3.222, 9.884, 6.385], [6.782, 3.162, 5.795], [10.02, 6.013, 12.457], [4.623, 6.159, 15.294], [4.653, 4.762, 6.805], [9.652, 3.538, 6.08], [5.888, 6.108, 10.57], [2.755, 8.812, 12.426], [3.261, 10.345, 7.937], [7.532, 3.079, 11.79], [5.626, 5.494, 12.051], [2.168, 7.812, 9.777], [1.769, 9.379, 9.753], [1.33, 10.44, 15.767], [9.175, 4.836, 8.702], [6.327, 1.685, 5.305], [5.993, 0.391, 6.233], [10.434, 9.882, 11.939], [4.055, 8.139, 11.83], [0.166, 2.249, 5.938], [3.303, 5.57, 6.38], [6.706, 5.575, 13.236], [5.41, 5.811, 7.771], [2.508, 6.942, 6.797], [5.367, 9.075, 11.976], [6.027, 2.759, 11.378], [7.637, 8.956, 9.369], [2.224, 7.022, 8.39], [3.272, 8.268, 6.305], [9.987, 6.098, 8.035], [8.67, 9.215, 6.596], [1.891, 0.118, 5.764], [8.476, 8.481, 10.688], [4.352, 3.371, 7.641], [5.51, 1.252, 11.819], [10.084, 5.055, 5.633], [0.534, 0.724, 6.467], [9.962, 4.698, 10.13], [1.067, 7.062, 6.086], [0.158, 3.64, 13.819], [7.379, 5.528, 17.475], [8.748, 9.251, 8.217], [8.274, 3.358, 5.224], [9.363, 3.619, 7.663], [5.638, 2.512, 8.23], [5.807, 2.756, 9.775], [6.283, 10.364, 11.499], [5.058, 3.978, 11.94], [0.408, 5.526, 11.199], [4.597, 10.316, 5.665], [0.81, 0.624, 8.097], [6.348, 6.304, 8.97], [1.635, 3.697, 13.171], [3.46, 6.105, 14.161], [2.168, 0.381, 8.987], [7.698, 5.417, 8.966], [8.956, 8.473, 13.364], [1.149, 6.94, 10.735], [0.299, 7.634, 17.325], [1.75, 9.156, 16.837], [7.703, 10.419, 12.271], [1.954, 0.833, 22.344], [0.227, 2.178, 17.317], [7.21, 7.224, 15.389], [3.703, 7.232, 22.775], [3.703, 10.039, 22.716], [7.202, 10.041, 22.724], [7.205, 1.982, 22.774], [3.704, 4.789, 22.721], [7.147, 9.368, 19.082], [0.423, 0.845, 18.794], [3.648, 8.883, 19.089], [8.944, 4.836, 20.768], [2.208, 1.048, 16.614], [8.952, 7.557, 20.96], [8.953, 0.835, 22.346], [5.452, 10.084, 20.762], [9.179, 3.394, 16.893], [7.413, 3.589, 15.003], [8.384, 8.726, 15.305], [10.288, 7.688, 15.397], [1.954, 6.084, 22.348], [4.91, 6.636, 18.003], [9.021, 8.705, 17.266], [8.943, 10.085, 20.762], [2.158, 6.606, 17.604], [7.202, 4.792, 22.729], [5.453, 4.836, 20.767], [5.455, 0.834, 22.348], [1.78, 3.561, 17.131], [6.539, 5.356, 15.576], [4.8, 9.242, 16.788], [3.703, 1.98, 22.774], [0.204, 3.42, 21.248], [1.749, 4.878, 18.605], [3.776, 7.587, 16.753], [1.951, 4.831, 20.766], [10.334, 5.942, 18.287], [3.706, 8.67, 21.245], [1.954, 2.305, 20.956], [5.454, 7.557, 20.962], [1.951, 10.08, 20.761], [5.331, 10.138, 18.478], [8.841, 4.55, 18.481], [0.201, 10.039, 22.714], [0.204, 7.232, 22.774], [3.697, 3.974, 18.991], [2.541, 7.285, 14.712], [0.204, 8.669, 21.244], [0.322, 8.807, 19.096], [7.204, 3.425, 21.251], [9.053, 10.079, 18.703], [7.205, 7.233, 22.776], [3.704, 3.421, 21.248], [0.168, 3.549, 19.121], [5.587, 4.911, 18.588], [0.205, 1.98, 22.773], [8.952, 6.086, 22.351], [5.456, 2.307, 20.962], [7.156, 3.654, 19.192], [7.48, 1.828, 16.29], [5.455, 6.085, 22.352], [8.954, 2.309, 20.96], [0.202, 4.79, 22.719], [5.813, 1.316, 17.262], [2.132, 10.247, 18.684], [2.28, 2.244, 13.108], [1.954, 7.554, 20.958], [3.712, 0.97, 18.809], [7.203, 8.674, 21.248], [1.538, 4.476, 11.702], [7.648, 0.127, 15.373], [8.542, 1.257, 17.878], [8.678, 4.236, 13.177], [5.33, 4.053, 16.783], [3.826, 2.484, 17.212], [1.511, 9.999, 14.273], [2.742, 4.7, 13.976], [1.885, 0.424, 12.11], [0.72, 7.984, 13.411]]}, "structure_after_r2SCAN": {"cell_angstrom": [10.5, 10.5, 28.0], "elements": "O Si O O O O O O O O O O O Si Si Si O O Si Si O O O O Si Si O Si Si O Si O Si O O O O Si O Si Si O O O Si O O O O O Si O O O O O O O Si O Si O Si O O Si Si Si Si O O O Hf O O Hf Hf O O O O O O O O O O O O Hf O O O Hf O Hf O O O O O O Hf O Hf O O Hf Hf Hf O O Hf O O O Hf Hf O O O O Hf O Hf Hf O Hf O Hf O Hf O O Hf Hf O O O Hf O O O Hf O O O Dy O Dy O O Dy Dy", "tags": "0110011100010000110011011111000110010011100000101001011000011110001100111112112222211121222111121121222111221121222211221121212211222112221112121111111111", "positions_angstrom": [[9.02, 7.674, 6.105], [8.912, 9.388, 11.956], [3.727, 7.707, 10.304], [6.569, 7.898, 8.715], [5.704, 0.952, 7.757], [4.284, 6.569, 12.612], [6.684, 10.186, 9.893], [2.505, 1.334, 10.174], [7.184, 9.766, 6.167], [5.627, 4.313, 5.539], [6.888, 3.154, 7.424], [10.251, 0.548, 15.954], [9.786, 10.264, 6.065], [10.114, 6.482, 6.443], [3.222, 9.884, 6.385], [6.782, 3.162, 5.795], [10.053, 6.009, 12.462], [4.563, 6.194, 15.231], [4.653, 4.762, 6.805], [9.652, 3.538, 6.08], [5.859, 6.093, 10.547], [2.793, 8.835, 12.414], [3.261, 10.345, 7.937], [7.496, 3.076, 11.792], [5.591, 5.481, 12.017], [2.175, 7.817, 9.774], [1.774, 9.383, 9.753], [1.228, 10.437, 15.682], [9.175, 4.836, 8.702], [6.327, 1.685, 5.305], [5.993, 0.391, 6.233], [10.433, 9.878, 11.869], [4.078, 8.154, 11.806], [0.166, 2.249, 5.938], [3.303, 5.57, 6.38], [6.679, 5.579, 13.185], [5.41, 5.811, 7.771], [2.508, 6.942, 6.797], [5.417, 9.053, 11.938], [5.996, 2.751, 11.371], [7.627, 8.963, 9.353], [2.224, 7.022, 8.39], [3.272, 8.268, 6.305], [9.987, 6.098, 8.035], [8.67, 9.215, 6.596], [1.891, 0.118, 5.764], [8.45, 8.473, 10.669], [4.352, 3.371, 7.641], [5.485, 1.24, 11.804], [10.084, 5.055, 5.633], [0.534, 0.724, 6.467], [9.945, 4.709, 10.138], [1.067, 7.062, 6.086], [0.164, 3.598, 13.75], [7.281, 5.543, 17.372], [8.748, 9.251, 8.217], [8.274, 3.358, 5.224], [9.363, 3.619, 7.663], [5.638, 2.512, 8.23], [5.802, 2.758, 9.772], [6.29, 10.375, 11.463], [5.015, 3.967, 11.926], [0.418, 5.526, 11.188], [4.597, 10.316, 5.665], [0.81, 0.624, 8.097], [6.348, 6.304, 8.97], [1.642, 3.675, 13.107], [3.408, 6.116, 14.102], [2.168, 0.381, 8.987], [7.698, 5.417, 8.966], [8.927, 8.491, 13.298], [1.17, 6.946, 10.75], [0.193, 7.645, 17.246], [1.648, 9.165, 16.747], [7.721, 10.468, 12.212], [1.83, 0.873, 22.217], [0.12, 2.197, 17.194], [7.145, 7.245, 15.298], [3.58, 7.272, 22.649], [3.579, 10.079, 22.59], [7.078, 10.081, 22.597], [7.081, 2.022, 22.648], [3.58, 4.83, 22.595], [7.033, 9.415, 18.957], [0.307, 0.871, 18.682], [3.523, 8.9, 18.948], [8.82, 4.876, 20.641], [2.091, 1.063, 16.514], [8.829, 7.597, 20.833], [8.829, 0.875, 22.22], [5.328, 10.124, 20.636], [9.099, 3.433, 16.757], [7.356, 3.605, 14.9], [8.308, 8.747, 15.221], [10.215, 7.707, 15.321], [1.83, 6.124, 22.222], [4.826, 6.651, 17.909], [8.907, 8.702, 17.18], [8.819, 10.125, 20.635], [2.053, 6.619, 17.516], [7.078, 4.832, 22.603], [5.329, 4.876, 20.64], [5.331, 0.874, 22.221], [1.672, 3.581, 17.009], [6.47, 5.369, 15.474], [4.704, 9.264, 16.668], [3.58, 2.02, 22.647], [0.081, 3.46, 21.121], [1.632, 4.889, 18.479], [3.678, 7.615, 16.689], [1.828, 4.872, 20.639], [10.229, 5.948, 18.189], [3.582, 8.71, 21.118], [1.831, 2.345, 20.83], [5.33, 7.597, 20.836], [1.827, 10.12, 20.634], [5.222, 10.17, 18.349], [8.734, 4.56, 18.358], [0.078, 10.079, 22.587], [0.081, 7.272, 22.647], [3.585, 3.98, 18.862], [2.461, 7.276, 14.636], [0.08, 8.709, 21.117], [0.205, 8.84, 18.986], [7.08, 3.465, 21.124], [8.94, 10.115, 18.572], [7.081, 7.273, 22.65], [3.581, 3.461, 21.121], [0.057, 3.554, 18.995], [5.479, 4.915, 18.466], [0.082, 2.021, 22.646], [8.829, 6.126, 22.224], [5.332, 2.347, 20.835], [7.046, 3.666, 19.071], [7.366, 1.853, 16.183], [5.331, 6.125, 22.225], [8.83, 2.349, 20.833], [0.079, 4.83, 22.592], [5.704, 1.33, 17.159], [2.018, 10.286, 18.574], [2.311, 2.235, 13.062], [1.83, 7.594, 20.832], [3.6, 0.999, 18.699], [7.08, 8.714, 21.121], [1.551, 4.458, 11.644], [7.544, 0.149, 15.284], [8.446, 1.314, 17.769], [8.679, 4.227, 13.14], [5.24, 4.058, 16.657], [3.72, 2.499, 17.094], [1.429, 10.002, 14.193], [2.731, 4.695, 13.91], [1.887, 0.407, 12.079], [0.677, 7.976, 13.337]]}, "notes_on_the_results": {"known_limit": "Where our DFT code holds a lanthanide's 4f shell in the core, it uses pslibrary's PAW files with an added f projector. That projector was set by agreement with VASP, so a repeat in VASP isn't wholly independent. "}, "run_times": ["melt and quench of 2 cells with the learned potential PET-MAD, 64 runs (154 atoms): 2,453 to 8,651 s each on 4 vCPUs (AMD EPYC, Intel Xeon).", "r²SCAN relaxation in our DFT code, 128 runs (154 atoms): 119 to 1,497 s each on 16 vCPUs (AMD EPYC, Intel Xeon).", "HSE06 single point in our DFT code, 4 runs (154 atoms): 420 to 805 s each on 16 vCPUs (AMD EPYC, Intel Xeon)."]}